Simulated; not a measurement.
{"formula": "Lu5Ir3", "space_group": "P6_3/mcm", "property": "electric field gradients and quadrupole couplings", "method": {"name": "r²SCAN", "program": "dft", "known_error": "These runs use's own PAW data, which differ from the ground state's."}, "notes": ["The gradients are for atoms at rest. Vzz is the tensor's principal value of largest size. A coupling is the size of eQVzz/h, for the isotope's tabulated quadrupole moment Q (Stone, IAEA, INDC(NDS)-0833, 2021). A site's number counts its element's sites in the structure's order.", "Spin–orbit coupling is left out, which can move the gradients at and beside Lu and Ir. In our tests it moved some heavy elements' by next to nothing, and Bi's in Bi₂Se₃ by over half.", "The remaining notes are on the crystal's structure and ground state.", "A real form can lie above another if it is made at high pressure or temperature. DFT can also misrank two forms, as r²SCAN puts rutile above anatase, and hcp Co above bcc."], "caution": "Some of these results are doubtful; see the notes after them.", "values": {"sites": {"Lu1": {"Vzz_1e21_V_per_m2": 15.0, "asymmetry": 0.0, "isotope": "175Lu", "quadrupole_coupling_size_MHz": 1269, "highest_NQR_line_MHz": 272}, "Lu2": {"Vzz_1e21_V_per_m2": 8.23, "asymmetry": 0.67, "isotope": "175Lu", "quadrupole_coupling_size_MHz": 694, "highest_NQR_line_MHz": 142}, "Ir": {"Vzz_1e21_V_per_m2": -9.8, "asymmetry": 0.59, "Vzz_axis": "along c", "isotope": "191Ir", "quadrupole_coupling_size_MHz": 193, "highest_NQR_line_MHz": 102}}}, "structure": {"cell": {"a": 8.149, "c": 6.002}, "sites": [["Lu", "4d", "1/3", "2/3", 0], ["Lu", "6g", 0.2633, 0, 0.25], ["Ir", "6g", 0.6123, 0, 0.25]], "relaxed_in": "r²SCAN", "starting_structure": "a calculated one from the Materials Project"}, "ground_state": {"method": "r²SCAN", "program": "dft", "energy_above_hull_meV_per_atom": 39, "magnetic_order": "none"}, "notes_on_the_results": {"notes": ["By Löwdin's projections in the DFT code, Ir's d orbitals hold 8.16 electrons, and dxy + dx²−y² − (dxz + dyz)/2 − dz² is −0.03, with z along the axis of Vzz. These counts move charge from anions to cations, so they compare only between sites with like neighbours, and to about 0.03 electron. A positive imbalance makes Vzz more positive, but uneven p orbitals, which aren't counted, often outweigh it.", "The gradient at Ir is less sure than the known error says.", "At Lu1 and Lu2, a coarser mesh of k-points may change the gradient by up to a quarter, or by 0.04 × 10²¹ V/m² where it is small.", "The remaining notes are on the crystal's structure and ground state.", "The crystal lies 39 meV per atom above another structure of this formula, one built by analogy with a form of Tm₅Ir₃, in space group P4/ncc."]}, "run_times": {"this_property": ["r²SCAN single point with electric field gradients (16 atoms, 704 k-points): 84 s on 4 vCPUs (Intel Xeon).", "r²SCAN single point with electric field gradients on a coarser k-mesh as a check (16 atoms, 288 k-points): 60 s on 4 vCPUs (Intel Xeon).", "r²SCAN single point (16 atoms, 288 k-points): 1.8 min on 4 vCPUs (Intel Xeon).", "Together these used 17 vCPU-minutes."]}}